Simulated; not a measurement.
{"formula": "CaY2Ag2", "space_group": "P4/mbm", "property": "optical response and colour of a metal", "method": {"name": "r²SCAN", "program": "dft", "known_error": "In our tests on 21 metals, its reflectance near 633 nm missed the measured one by 4 percentage points in the median, but by 19 to 28 in copper, TiN and AuAl₂, and in an earlier test by 38 in VN."}, "notes": ["The spectrum is that of independent particles, without local fields or spin–orbit coupling. The free electrons' damping isn't calculated, but taken as 0.1 eV. The transitions between bands are smeared by 0.1 eV, and their lifetimes, which would smooth peaks and dips, are left out.", "A reflectance is a flat surface's at normal incidence, and the colour is that of its mirror reflection in daylight. They and ε are means over polarisations. The film is free-standing and has that mean ε, and the sunlight is AM1.5G. The sphere is far smaller than the wavelength, and a value for a range is a mean over photon energy.", "r²SCAN puts the filled d bands of Ag too high, so any transitions from them begin too low, in a true metal by some tenths of an eV.", "The lowest plasmon is taken as the first energy at which ε₁ rises through zero with an ε₂ under 2, or under 5 if that zero is sharp. The strongest peak of energy loss can lie far higher. Over 8 eV ε₁ often grazes zero, so the plasmon can be many eV wide, and another zero could have counted. Its energy hasn't been tested against measurement."], "values": {"unscreened_plasma_energy_of_free_electrons_eV": 2.59, "polarisation_of_plasmon_and_onset": "none, as they are those of the mean ε", "lowest_plasmon_eV": 10.91, "interband_onset_eV": null, "reflectance_percent": {"450 nm": 45, "550 nm": 60, "633 nm": 65, "650 nm": 65}, "permittivity_at_633_nm": {"ε1": -8.7, "ε2": 9.4}, "interband_ε2": {"0.5 eV": 86, "0.75 eV": 48, "1 eV": 36, "1.25 eV": 24, "1.5 eV": 16, "2 eV": 8.9, "3 eV": 4.3, "5 eV": 4.2}, "plasmonic_quality_−ε1/ε2_at_633_nm": 0.93, "colour_CIELAB": {"L*": 82, "a*": -1, "b*": 14, "C*": 14}, "sunlight_absorbed_by_an_opaque_piece_percent": 36, "daylight_through_a_10_nm_film_percent": 47, "width_of_hyperbolic_range_eV": 0.0, "absorption_of_a_small_sphere_in_water_um2_per_um3": {"400 to 700 nm": 40, "700 to 1350 nm": 5.9}, "mean_interband_ε2_from_800_to_2500_nm": 38}, "structure": {"cell": {"a": 8.419, "c": 3.802}, "sites": [["Ca", "2a", 0, 0, 0], ["Y", "4h", 0.1573, 0.6573, 0.5], ["Ag", "4g", 0.3691, 0.8691, 0]], "relaxed_in": "r²SCAN", "starting_structure": "a calculated one from the Alexandria database"}, "ground_state": {"method": "r²SCAN", "program": "dft", "energy_above_hull_meV_per_atom": 55, "magnetic_order": "none"}, "notes_on_the_results": {"notes": ["The free electrons' plasma energy is 2.59 eV (2.6 across c and 2.7 along c). The mean ε₁ first rises through zero at 3.64 eV, but with an ε₂ of 3.9 that is too damped to count as a plasmon. With such a loss a zero counts only if its width is under a fifth of its energy, and this one's width is 2.92 eV. The lowest zero that is sharp, or has little loss, is the plasmon at 10.91 eV.", "Up to 8 eV, the mean ε₂ of the transitions between bands has local peaks of 4.6 at 4.3 eV and 6.0 at 6.4 eV. It is already over 1 at 0.3 eV, the lowest energy that is looked at, so no onset is given. A clear window, in which it stays under 1 just above the plasmon, is looked for only where the plasmon lies under 5 eV.", "At 633 nm, by axis, ε is −6.7 + 8.9i across c and −13 + 11i along c. Depending on the polarisation, it reflects 61% across c and 73% along c, a contrast of 13 points by the unrounded values.", "Between 0.5 and 5 eV, a small sphere of it in water absorbs with its most prominent peak at 3.03 eV, where its cross-section for each volume is 64 μm² per μm³ and ε is −3.0 + 3.7i for the polarisation that absorbs most. The sphere's plasmon needs ε₁ near −3.5 and a small ε₂.", "From 5.25 eV to 5.88 eV, ε₁ is negative for one polarisation and positive for another, and that is the widest of several such stretches. But to count as hyperbolic it has to be larger in size than ε₂ in both, and no such range is 0.05 eV wide. Within that stretch it comes nearest at 5.56 eV, where ε is 1.2 + 4.1i across c and −0.94 + 4.3i along c."]}, "run_times": {"this_property": ["r²SCAN single point with independent-particle optics (10 atoms, 216 k-points, 176 bands, k·p interpolation between the k-points): 2.1 min on 4 vCPUs (AMD EPYC)."]}}